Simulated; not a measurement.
{"series": "C–P pairs in conductors", "what_changes": "the host", "about": "These values are gathered from the members' own records, and the series may have further members that aren't given here. A pair of members is compared in the methods that have both. The methods disagree on it if two put it in opposite orders, each by more than any stated margin, and it's otherwise too close to tell if one is within that margin. Signs are counted likewise. A percentage is null where the mean size is within the margin. Agreement between methods doesn't show that they're right.", "quantities": [{"quantity": "the greatest binding energy among the forms calculated, positive where the two attract, in eV", "methods_and_checks": ["Plane-wave PAW DFT in VASP 6.6.1, at 0 K and with no zero-point energy, in one periodic supercell of the ideal crystal. The learned potential PET-MAD proposed starts, and r²SCAN relaxed them. PBEsol and RPBE are single points on those structures, scaled to each one's own volume, and might themselves prefer others. All three share r²SCAN's corrections for a denser k-mesh and for elastic images. Against five measured pairs of substitutional metals in Cu and Ag, r²SCAN's mean error is 0.03 eV (29%), and it missed our mark on their differences, so close members may be out of order. It binds six measured pairs with interstitial guests in Nb and Ta 8 to 80% too weakly, which met our mark for two interstitials, and missed it for an interstitial with a substitutional guest. Compounds haven't been checked. In three tests in Al and Cu, a larger cell moved r²SCAN's values by 0.001 to 0.08 eV (2 to 60%)."], "members": [{"member": "Cu, with C (between the sites) and P (in place of Cu)", "note": "r²SCAN's are 1.75 Å apart. Its own record lists doubts.", "r²SCAN": 0.304, "PBEsol": 0.271, "RPBE": 0.334}, {"member": "Mo, with C (between the sites) and P (in place of Mo)", "note": "r²SCAN's are 1.76 Å apart. Its own record lists doubts.", "r²SCAN": 0.909, "PBEsol": 0.885, "RPBE": 0.801}, {"member": "Ru, with C (between the sites) and P (in place of Ru)", "note": "r²SCAN's are 1.74 Å apart. Its own record lists doubts.", "r²SCAN": 0.39, "PBEsol": 0.313, "RPBE": 0.321}], "agreement": {"margin": 0.02, "all methods": {"on_each_member's_sign": {"agree": 3, "disagree": 0}, "on_each_pair's_order": {"agree": 2, "disagree": 0, "too_close_to_tell": 1}}, "PBEsol against r²SCAN": {"on_each_member's_sign": {"agree": 3, "disagree": 0}, "on_each_pair's_order": {"agree": 3, "disagree": 0}, "mean_difference": -0.0447, "mean_absolute_difference_as_percent_of_the_mean_size": 8.4, "mean_absolute_difference_in_changes_between_members_as_percent_of_their_mean_size": 8.8}, "RPBE against r²SCAN": {"on_each_member's_sign": {"agree": 3, "disagree": 0}, "on_each_pair's_order": {"agree": 2, "disagree": 0, "too_close_to_tell": 1}, "mean_difference": -0.049, "mean_absolute_difference_as_percent_of_the_mean_size": 12.9, "mean_absolute_difference_in_changes_between_members_as_percent_of_their_mean_size": 22.8}}}, {"quantity": "the binding energy of the closest form calculated (r²SCAN's lowest of any within 0.15 Å of the least distance), positive where the two attract, in eV", "methods_and_checks": ["Plane-wave PAW DFT in VASP 6.6.1, at 0 K and with no zero-point energy, in one periodic supercell of the ideal crystal. The learned potential PET-MAD proposed starts, and r²SCAN relaxed them. PBEsol and RPBE are single points on those structures, scaled to each one's own volume, and might themselves prefer others. All three share r²SCAN's corrections for a denser k-mesh and for elastic images. Against five measured pairs of substitutional metals in Cu and Ag, r²SCAN's mean error is 0.03 eV (29%), and it missed our mark on their differences, so close members may be out of order. It binds six measured pairs with interstitial guests in Nb and Ta 8 to 80% too weakly, which met our mark for two interstitials, and missed it for an interstitial with a substitutional guest. Compounds haven't been checked. In three tests in Al and Cu, a larger cell moved r²SCAN's values by 0.001 to 0.08 eV (2 to 60%)."], "members": [{"member": "Cu, with C (between the sites) and P (in place of Cu)", "note": "r²SCAN's are 1.75 Å apart. Its own record lists doubts.", "r²SCAN": 0.304, "PBEsol": 0.271, "RPBE": 0.334}, {"member": "Mo, with C (between the sites) and P (in place of Mo)", "note": "r²SCAN's are 1.76 Å apart. Its own record lists doubts.", "r²SCAN": 0.909, "PBEsol": 0.885, "RPBE": 0.801}, {"member": "Ru, with C (between the sites) and P (in place of Ru)", "note": "r²SCAN's are 1.74 Å apart. Its own record lists doubts.", "r²SCAN": 0.39, "PBEsol": 0.313, "RPBE": 0.321}], "agreement": {"margin": 0.02, "all methods": {"on_each_member's_sign": {"agree": 3, "disagree": 0}, "on_each_pair's_order": {"agree": 2, "disagree": 0, "too_close_to_tell": 1}}, "PBEsol against r²SCAN": {"on_each_member's_sign": {"agree": 3, "disagree": 0}, "on_each_pair's_order": {"agree": 3, "disagree": 0}, "mean_difference": -0.0447, "mean_absolute_difference_as_percent_of_the_mean_size": 8.4, "mean_absolute_difference_in_changes_between_members_as_percent_of_their_mean_size": 8.8}, "RPBE against r²SCAN": {"on_each_member's_sign": {"agree": 3, "disagree": 0}, "on_each_pair's_order": {"agree": 2, "disagree": 0, "too_close_to_tell": 1}, "mean_difference": -0.049, "mean_absolute_difference_as_percent_of_the_mean_size": 12.9, "mean_absolute_difference_in_changes_between_members_as_percent_of_their_mean_size": 22.8}}}]}